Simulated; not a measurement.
{"reaction": "GaMe2(NEt2) → GaMe2 + NEt2", "what": "Loss of NEt2 from (diethylamido)dimethylgallium as a radical, in the gas", "ligands": {"Me": "methyl", "NEt2": "diethylamido"}, "about": "Each species is calculated as one uncharged molecule in vacuum, in its lowest form found, whatever its form in a real solid, liquid or vapour. Molecules are chosen to fill series, and some have never been made.", "series": ["Loss of NEt2 from MMe2(NEt2) as a radical, in the gas", "Loss of X from GaMe2X as a radical, in the gas", "Loss of NEt2 from Ga(NEt2)Z2 as a radical, in the gas"], "method": {"program": "The DFT code, in Gaussian basis sets, with all electrons and scalar relativity (X2C).", "structures": "Shapes, conformers and spins were searched with the learned potential OrbMol-v2. The lowest few of each spin were then relaxed in PBE0-D3(BJ), which also gave the harmonic vibrations. That used x2c-TZVPPall on C and H, and the energies' basis on other atoms.", "energies": "Single points on those structures, each with a search for lower electronic states, in x2c-TZVPPall (quadruple zeta from K on) with added diffuse functions, and with no counterpoise correction. Open shells are unrestricted, and so is a singlet where that lowers it. Each species has the spin that is lowest in ωB97M-V, which is the main method. ωB97M(2) is a double hybrid.", "CCSD(T)": "On restricted Hartree–Fock orbitals, in x2c-TZVPPall, plus MP2's change on going to x2c-QZVPPall with added diffuse functions. Hf to Hg instead have cc-pwCVTZ-PP and cc-pwCVQZ-PP, with core potentials. The valence is correlated, with any shells just under it, and the rest is frozen. It isn't extrapolated to a complete basis.", "thermal_terms": "An ideal gas at 1 bar, of rigid rotors with PBE0-D3(BJ)'s unscaled harmonic vibrations. The entropy of modes under about 100 cm⁻¹ is damped by Grimme's formula. Only one conformer counts, so entropies and free energies of floppy molecules are rough. All the methods share these terms, and the spin–orbit shift.", "charges_and_bond_orders": "Intrinsic charges and spin populations come from the DFT code's own form of intrinsic atomic orbitals, and bond orders are Wiberg–Mayer indices in similar orbitals.", "spin_orbit_coupling": "Only degenerate radicals' first-order lowering is counted, from their PBE0 orbitals, or for a free atom from the DFT code's built-in PBE atom."}, "check_against_measurements": "This reaction counts as unchecked, as the check had too few cases like it. On 36 measured main-group bond enthalpies (nearly all to H, halogens or alkyls, and none of them to Ga or In), ωB97M-V is off by a mean of 10 kJ/mol (3.1%), and passes the marks that were set beforehand.", "check_of_the_search": "Of 139 random reactions that were searched again, with 2.5 times the effort and other random starts, 0 of 263 species and 2 of 32 saddles came out over 4 kJ/mol lower. The largest fall in a barrier was 41 kJ/mol (13%). The reaction enthalpies moved by a mean of 0.1 kJ/mol (0.04%). That leaves out 1 whose repeat hadn't ended.", "products_less_reactants": {"enthalpy_at_298_K_kJ_per_mol": {"ωB97M-V": 327.7, "PBE0-D3(BJ)": 314.5, "r²SCAN-D4": 304.9, "ωB97M(2)": 339.9, "CCSD(T)": 344.2}, "agreement": "The 5 values agree on its sign. They span 39 kJ/mol, or 12% of ωB97M-V's.", "its_parts_kJ_per_mol": {"ωB97M-V electronic energy": 342.4, "spin–orbit shift": 0.0, "PBE0-D3(BJ) zero-point energy": -16.6, "heating to 298 K": 1.9}, "PBE0-D3(BJ)_entropy_at_298_K_J_per_mol_K": 189, "ωB97M-V_Gibbs_energy_at_1_bar_kJ_per_mol": {"298 K": 271, "500 K": 232, "700 K": 193}, "D3(BJ)_dispersion's_part_of_PBE0's_value_kJ_per_mol": 15.7}, "the_broken_bond_in_PBE0-D3(BJ)": {"ligand": "NEt2", "distances_Å": {"Ga–N": 1.825}, "bond_order": 1.01, "relaxed_force_constant_N_per_m": 347, "ligand's_intrinsic_charge_e": -0.29, "ligand's_Bader_charge_e": -0.55, "electronic_energy_to_part_the_unrelaxed_fragments_kJ_per_mol": 348, "their_relaxation_afterwards_kJ_per_mol": {"the rest": -4, "the ligand": -16}}, "ceilings_on_the_rate": {"method": "A rough ceiling, as no path was searched: the equilibrium constant, times the rate at which the two products would rejoin if every collision of hard spheres 5 Å across did so, and at most kT/h. A barrier to rejoining, a change of spin or the need to line up makes the real rate lower, perhaps by powers of ten. It's the forward rate alone, in the high-pressure limit, so a small molecule at a reactor's pressure can be far slower, and a surface far faster. The rates aren't checked against measurements, and an error of 10 kJ/mol changes one 8-fold at 300 °C. The methods share their entropies, whose error can be tenfold too, and isn't in the spread.", "200 °C": {"log10_of_the_rate_per_s": {"ωB97M-V": -16.4, "PBE0-D3(BJ)": -14.9, "r²SCAN-D4": -13.9, "ωB97M(2)": -17.7, "CCSD(T)": -18.2}, "spread_across_methods_in_powers_of_ten": 4.3, "in_ωB97M-V": {"set_by": "the products' parting", "ΔH_kJ_per_mol": 327, "log10_of_the_prefactor_of_exp(−ΔH/RT)_per_s": 19.7}}, "300 °C": {"log10_of_the_rate_per_s": {"ωB97M-V": -10.1, "PBE0-D3(BJ)": -8.9, "r²SCAN-D4": -8.0, "ωB97M(2)": -11.2, "CCSD(T)": -11.6}, "spread_across_methods_in_powers_of_ten": 3.6, "in_ωB97M-V": {"set_by": "the products' parting", "ΔH_kJ_per_mol": 326, "log10_of_the_prefactor_of_exp(−ΔH/RT)_per_s": 19.6}}, "400 °C": {"log10_of_the_rate_per_s": {"ωB97M-V": -5.7, "PBE0-D3(BJ)": -4.6, "r²SCAN-D4": -3.9, "ωB97M(2)": -6.6, "CCSD(T)": -6.9}, "spread_across_methods_in_powers_of_ten": 3.0, "in_ωB97M-V": {"set_by": "the products' parting", "ΔH_kJ_per_mol": 325, "log10_of_the_prefactor_of_exp(−ΔH/RT)_per_s": 19.5}}}, "species": [{"species": "GaMe2(NEt2)", "name": "(diethylamido)dimethylgallium", "formula": "C6H16GaN", "spin": "singlet", "starts_relaxed": {"by the learned potential": 32, "by DFT, until clearly higher": 3}, "in_PBE0-D3(BJ)": {"bonds_to_the_centre": [{"ligand": "Me", "count": 2, "distances_Å": {"Ga–C": 1.956}, "bond_order": 0.89, "relaxed_force_constant_N_per_m": 234, "ligand's_intrinsic_charge_e": -0.3}, {"ligand": "NEt2", "count": 1, "distances_Å": {"Ga–N": 1.825}, "bond_order": 1.01, "relaxed_force_constant_N_per_m": 347, "ligand's_intrinsic_charge_e": -0.29}], "angles_degrees": {"C–Ga–C": [128], "C–Ga–N": [116]}, "centre's_charge_e": {"intrinsic": 0.88, "Bader": 1.39}, "dipole_moment_D": 0.01, "highest_filled_level_eV": -5.97, "orbital_gap_eV": 5.64, "zero_point_energy_kJ_per_mol": 552.2, "entropy_at_298_K_J_per_mol_K": 470, "strongest_harmonic_infrared_bands_[cm⁻¹,km/mol]": [[598, 78], [1228, 126], [3001, 103], [3043, 76], [3120, 145]], "atoms_Å": "Ga 0.000 0.000 0.000; C -1.024 -1.138 1.218; H -1.736 -1.755 0.666; H -1.576 -0.547 1.950; H -0.357 -1.813 1.759; C 0.219 1.943 0.072; H -0.211 2.360 0.983; H 1.275 2.218 0.032; H -0.274 2.414 -0.782; C 3.170 -0.280 -2.067; C 1.675 -0.153 -2.328; N 0.853 -0.855 -1.367; C 0.755 -2.284 -1.571; C -0.215 -2.683 -2.675; H 3.423 0.147 -1.094; H 3.489 -1.324 -2.067; H 3.747 0.244 -2.833; H 1.404 0.906 -2.317; H 1.456 -0.505 -3.345; H 0.437 -2.754 -0.636; H 1.745 -2.706 -1.792; H 0.062 -2.236 -3.632; H -0.233 -3.768 -2.808; H -1.226 -2.349 -2.431"}}, {"species": "GaMe2", "name": "dimethylgallium", "formula": "C2H6Ga", "spin": "doublet", "⟨S²⟩_in_ωB97M-V": 0.752, "starts_relaxed": {"by the learned potential": 16, "by DFT, until clearly higher": 1}, "in_PBE0-D3(BJ)": {"bonds_to_the_centre": [{"ligand": "Me", "count": 2, "distances_Å": {"Ga–C": 1.987}, "bond_order": 0.91, "relaxed_force_constant_N_per_m": 194, "ligand's_intrinsic_charge_e": -0.29}], "angles_degrees": {"C–Ga–C": [119]}, "centre's_charge_e": {"intrinsic": 0.59, "Bader": 0.81}, "centre's_intrinsic_spin_population": 0.76, "dipole_moment_D": 0.6, "highest_filled_level_eV": -4.92, "orbital_gap_eV": 3.0, "zero_point_energy_kJ_per_mol": 183.1, "entropy_at_298_K_J_per_mol_K": 323, "strongest_harmonic_infrared_bands_[cm⁻¹,km/mol]": [[501, 15], [542, 47], [774, 46], [3034, 21], [3117, 23]], "atoms_Å": "Ga 0.000 0.000 0.000; C -1.288 1.513 0.033; H -2.284 1.221 0.361; H -0.901 2.288 0.702; H -1.352 1.936 -0.973; C 1.880 0.365 -0.533; H 2.501 -0.528 -0.547; H 2.306 1.087 0.170; H 1.880 0.819 -1.527"}}, {"species": "NEt2", "name": "diethylaminyl radical", "formula": "C4H10N", "smiles": "CC[N]CC", "spin": "doublet", "⟨S²⟩_in_ωB97M-V": 0.754}], "run_times": ["search over shapes, conformers and spins, with the learned potential OrbMol-v2, 3 runs (9 to 24 atoms): 27 to 113 s each on 4 vCPUs (AMD EPYC, Intel Xeon).", "PBE0-D3(BJ) relaxations and vibrations, in the DFT code (24 atoms): 405 s on 8 vCPUs (AMD EPYC).", "single points in four functionals, with PBE0's charges and bond orders, in the DFT code (24 atoms): 157 s on 8 vCPUs (AMD EPYC).", "PBE0-D3(BJ) relaxations and vibrations, in the DFT code, 2 runs (9 to 15 atoms): 48 to 87 s each on 4 vCPUs (AMD EPYC).", "single points in four functionals, with PBE0's charges and bond orders, in the DFT code, 2 runs (9 to 15 atoms): 61 to 64 s each on 4 vCPUs (AMD EPYC).", "CCSD(T) in a triple-zeta basis, and MP2 in a quadruple-zeta one, in the DFT code (24 atoms): 431 s on 32 vCPUs (AMD EPYC).", "CCSD(T) in a triple-zeta basis, and MP2 in a quadruple-zeta one, in the DFT code (9 atoms): 42 s on 8 vCPUs (AMD EPYC).", "CCSD(T) in a triple-zeta basis, and MP2 in a quadruple-zeta one, in the DFT code (15 atoms): 129 s on 16 vCPUs (AMD EPYC).", "PBE0-D3(BJ) single points of the two unrelaxed fragments, in the DFT code (9 atoms): 10 s on 8 vCPUs (AMD EPYC)."]}